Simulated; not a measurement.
{"formula": "CeCdPN", "space_group": "R-3m", "property": "refractive index and optical absorption", "method": {"name": "r²SCAN by independent particles, moved to HSE06's gap, without excitons, local fields, phonons or spin–orbit coupling", "program": "dft", "known_error": "In our tests on 54 crystals with direct gaps over 1.2 eV, it missed the refractive index measured below the gap by 3% on average, while Abbe numbers were about a quarter too high, and absorption near the edge was often only half the measured."}, "notes": ["r²SCAN misplaces the f levels of Ce, so the transitions from or to them are unreliable.", "The onsets share the error of HSE06's gap. In our three tests on gaps that end in an empty f level, HSE06 without spin–orbit coupling lay 0 to 1.1 eV above the measured optical gap."], "structure": {"cell": {"a": 4.096, "c": 31.585}, "sites": [["Ce", "6c", 0, 0, 0.1237], ["Cd", "6c", 0, 0, 0.302], ["P", "6c", 0, 0, 0.3932], ["N", "6c", 0, 0, 0.1929]], "relaxed_in": "r²SCAN", "starting_structure": "a calculated one from the Alexandria database"}, "values": {"refractive_index_at_long_wavelengths": 3.56, "electronic_permittivity": 12.7, "refractive_index_at_589_nm": 4.74, "refractive_index_at_589_nm_by_polarisation": {"across c": 4.53, "along c": 5.16}, "birefringence_at_long_wavelengths": 0.298, "birefringence_at_589_nm": 0.629, "abbe_number": null, "onset_of_direct_absorption_at_1_per_μm_eV": 1.44, "onset_above_band_gap_eV": 0.26, "onset_of_direct_absorption_at_10_per_μm_eV": 1.75, "direct_absorption_at_589_nm_per_μm": 34, "efficiency_of_an_ideal_solar_cell_0.5_μm_thick_by_direct_absorption_percent": 25.6}, "ground_state": {"method": "r²SCAN", "program": "dft", "energy_above_hull_meV_per_atom": 84, "magnetic_order": "none"}, "notes_on_the_results": {"notes": ["Every transition is moved up by 0.56 eV, which makes the least direct gap 1.27 eV, as in HSE06. The band gap in HSE06 is 1.17 eV, and without phonons nothing is absorbed between the two.", "The transition across r²SCAN's least direct gap, at Γ, is weak: its Kane energy 2|p|²/m is 0.01 eV, as a mean over polarisations (0.02 across c and 0.00 along c). That is summed over the 2 transitions within about 0.03 eV of the lowest. The first transition at that point whose mean Kane energy is 1 eV or more lies 1.27 eV higher.", "The polarisations' onsets lie close together: their spread, from where one reaches 1 per μm to where all do, is 0.05 eV.", "Up to 8 eV, the mean ε₂, smoothed by 0.1 eV, has peaks of 20 at 2.3 eV and 12 at 5.6 eV.", "Light of 589 nm lies above the direct gap, so the index there is the real part of a complex one, which we haven't tested and which can change fast with the wavelength. The mean index doesn't rise from 656 nm to 486, where it is 4.78 and 3.19, so it has no Abbe number.", "Sunlight (AM1.5G) offers 41.2 mA/cm² above the band gap of 1.17 eV, of which a film 500 nm thick on a mirror, with no reflection at its front, absorbs 31.8 by direct transitions. With only the radiative loss of a perfect absorber with that gap, a film's efficiency would be 25.6%.", "The remaining notes are on the crystal's structure and ground state.", "At its size, the gap in r²SCAN is typically 20 to 40% too narrow, by our tests, and can be under half the real one."]}, "run_times": {"this_property": ["HSE06 single point with band energies (8 atoms, 98 k-points, bands at 2 k-points): 59 s on 16 vCPUs (Intel Xeon).", "r²SCAN single point with independent-particle optics (8 atoms, 338 k-points, 169-point k-mesh for the optics, 97 bands, k·p interpolation between the k-points): 64 s on 4 vCPUs (Intel Xeon).", "r²SCAN single point with independent-particle optics (8 atoms, 338 k-points, 1 k-point for the optics, 36 empty bands): 33 s on 4 vCPUs (Intel Xeon).", "Together these used 22 vCPU-minutes."]}}